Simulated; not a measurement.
{"material": "GaN with Yb on 16.7% of the cation sites, stress-free", "series": ["GaN with 8 X on cation sites, in a cell of 48 formula units, stress-free: the element X changes", "GaN with n Yb on cation sites, in a cell of 48 formula units, stress-free: the number n changes"], "method": "Plane-wave PAW DFT in our DFT code, with static nuclei, in a neutral periodic cell of 48 formula units, Ga40Yb8N48. Structures were searched with the learned potential PET-MAD, which also proposed the steps, and relaxed on r²SCAN+rVV10's forces at the k-point (¼, ¼, ¼). Values in r²SCAN, PBEsol and LDA are each relaxed again in that functional, on its own lattice, and HSE06's are single points on the r²SCAN+rVV10 structures. Energies, gaps and charges are taken on four k-points that include Γ, after a search for lower electronic states, which also tries spin in the main method, and in the others if the gap is narrow. A gap is between the last filled and the first empty level there, a defect's included. The smooth cutoff is centred at 570 eV, or 510 eV in HSE06. The cell's size and c/a are free, and it keeps its hexagonal shape. The cations are in one fixed quasi-random arrangement. The 4f shell of Yb is held in the core. Coordinations are Hoppe's effective ones, with their weighted bond lengths. The dopants' and vacancies' sites aren't searched again in the reversed state, so it can differ in energy. Uniform reversal is a climbing elastic band on which the columns of atoms along c are held in step. The atoms are otherwise free. A barrier is its top over the starting state. That top wasn't tested for a second unstable direction, so a lower way may lie beside it. The polarisation is half the charge that a reversal moves along c, by Berry phases. Those phases, and the images' and the reversed state's energies, are at (¼, ¼, ¼). The steepest slope is the field along c at which the band's own path would run downhill throughout. Nothing is relaxed in a field, so it only estimates the intrinsic coercive field. Real films switch by nuclei and moving walls, at lower fields. The free path holds no atoms, and its barrier depends on the cell's size. It was searched with PET-MAD, on which its way between the saddles rests. The other methods have only the saddle that is highest in the main one.", "known_errors": ["The checks against measurements give mean differences, for r²SCAN+rVV10 unless another method is named. Our marks were set beforehand. A value's is in brackets, and changes between compositions or stresses have to be within 50% of their size, with 80% going the right way.", "The polarisation, against the remanent one of AlScN, AlBN, AlYN, AlGdN, GaScN and ZnMgO films: 7% off on 15 values (mark 10%); the changes are 37% off; 6 of 6 go the right way. This met our marks.", "The steepest slope of a uniform reversal's energy against its polarisation, in stress-free cells, against alloy films' coercive fields: 4.0 times as large on 9 values (mark 50%). This missed our marks. In clamped AlScN it's 6 times. Films switch by nuclei and moving walls.", "That slope's relative changes, against those of coercive fields: the changes are 39% off; 12 of 14 go the right way. This met our marks.", "Barriers have no measured values. Other dopants weren't checked, nor the effects of vacancies.", "VASP's r²SCAN+rVV10 differs by 1% on 6 barriers (of 228 meV per formula unit on average).", "In undoped crystals, on 24 barriers (of 409 meV per formula unit on average), the differences from the RPA are 3% for r²SCAN+rVV10, 4% for r²SCAN, 8% for PBEsol, 4% for LDA and 2% for HSE06.", "The free path is searched twice, the second time harder, and the lower sound one is kept. ", "Our DFT code warns that the Berry phases' mesh is coarse, but 2×2×4 k-points changed 7 polarisations by 0.2% at most.", "Another quasi-random arrangement of the dopants changed 12 uniform barriers by 4% on average, and 19 meV per formula unit at most."], "starting_state": {"r²SCAN+rVV10": {"a_A": 3.271, "c_A": 5.232, "c_over_a": 1.599, "mean_u": 0.3816, "least_and_most_buckling_of_a_column_A": [0.36, 0.7], "volume_per_cation_site_A3": 24.24, "by_element": {"Ga": {"coordination": 4.0, "bond_A": 1.957, "bader_charge_e": 1.64}, "Yb": {"coordination": 4.0, "bond_A": 2.174, "bader_charge_e": 1.94}, "N": {"coordination": 3.8, "bond_A": 1.976, "bader_charge_e": -1.69}}}, "gap_eV": {"r²SCAN+rVV10": 2.39, "HSE06": 3.23}}, "uniform_reversal": {"by the layered hexagonal structure": {"motion": "Each buckled layer flattens, and buckles the other way.", "barrier_meV_per_formula_unit": {"r²SCAN+rVV10": 353.0, "r²SCAN": 360.8, "PBEsol": 330.1, "LDA": 340.9, "HSE06": 358.6}, "polarisation_uC_per_cm2": {"r²SCAN+rVV10": 122.3, "r²SCAN": 121.8, "PBEsol": 122.2, "LDA": 124.6}, "steepest_slope_as_a_field_there_and_back_MV_per_cm": {"r²SCAN+rVV10": [30.7, 30.7], "r²SCAN": [30.6, 30.6], "PBEsol": [29.1, 29.1], "LDA": [30.3, 30.2]}, "reversed_state's_energy_meV_per_formula_unit": {"r²SCAN+rVV10": 1.9, "r²SCAN": 1.8, "PBEsol": 1.6, "LDA": 1.9}, "r²SCAN+rVV10": {"anions'_mean_travel_against_the_cations_A": 1.237, "effective_charge_of_an_anion_over_that_travel_e": -2.99, "images": {"charge_switched_uC_per_cm2": [0.0, 6.2, 15.7, 31.4, 55.6, 86.9, 122.5, 157.2, 188.2, 212.7, 228.6, 238.3, 244.6], "energy_meV_per_formula_unit": [0.0, 13.8, 56.2, 127.4, 223.1, 314.3, 353.1, 316.1, 226.8, 130.6, 58.2, 15.3, 1.9], "largest_force_left_eV_per_A": 0.08}}, "top": {"r²SCAN+rVV10": {"a_A": 3.409, "c_A": 4.697, "c_over_a": 1.378, "mean_u": 0.5001, "least_and_most_buckling_of_a_column_A": [-0.01, 0.01], "volume_per_cation_site_A3": 23.64, "by_element": {"Ga": {"coordination": 3.6, "bond_A": 1.965, "bader_charge_e": 1.67}, "Yb": {"coordination": 4.7, "bond_A": 2.206, "bader_charge_e": 1.95}, "N": {"coordination": 3.6, "bond_A": 1.991, "bader_charge_e": -1.72}}}, "gap_eV": {"r²SCAN+rVV10": 1.61, "HSE06": 2.39}}}}, "lowest_free_path_found": {"search": "PET-MAD relaxed 10 paths, towards 1 reversed state. The one that was kept, by its r²SCAN+rVV10 top, began as the route by the layered hexagonal structure, taken by single columns. It has 19 high summits in PET-MAD, of which r²SCAN+rVV10 refined 2.", "barrier_meV_per_formula_unit": {"r²SCAN+rVV10": 97.5, "r²SCAN": 92.4, "PBEsol": 91.4, "LDA": 97.6, "HSE06": 88.6}, "r²SCAN+rVV10": {"barrier_eV_per_cell": 4.68, "barrier_over_the_lowest_uniform_one": 0.28, "columns_at_the_top": {"under a fifth of the way": 14, "on their way": 1, "over four fifths of the way": 9}}, "top": {"r²SCAN+rVV10": {"a_A": 3.29, "c_A": 5.272, "c_over_a": 1.602, "mean_u": 0.4753, "least_and_most_buckling_of_a_column_A": [-0.7, 0.7], "volume_per_cation_site_A3": 24.71, "by_element": {"Ga": {"coordination": 3.9, "bond_A": 1.952, "bader_charge_e": 1.65}, "Yb": {"coordination": 4.0, "bond_A": 2.18, "bader_charge_e": 1.95}, "N": {"coordination": 3.7, "bond_A": 1.971, "bader_charge_e": -1.7}}}, "gap_eV": {"r²SCAN+rVV10": 2.11, "HSE06": 2.93}}}, "changes": {"from": "GaN, stress-free", "the barrier to uniform reversal by the layered hexagonal structure, in meV per formula unit": {"r²SCAN+rVV10": -137.2, "r²SCAN": -134.6, "PBEsol": -138.0, "LDA": -146.1, "HSE06": -131.1, "methods_agree_on_the_sign": "yes"}, "the barrier on the lowest free path found, in meV per formula unit": {"r²SCAN+rVV10": -28.7, "r²SCAN": -27.6, "PBEsol": -27.1, "LDA": -29.0, "HSE06": -27.8, "methods_agree_on_the_sign": "yes"}, "the polarisation that reverses by the layered hexagonal structure, in μC/cm²": {"r²SCAN+rVV10": -11.9, "r²SCAN": -11.7, "PBEsol": -11.5, "LDA": -12.0, "methods_agree_on_the_sign": "yes"}}, "r²SCAN+rVV10_structure_at_the_top_by_the_layered_hexagonal_structure": {"cell_A": [[10.227, 0.0, 0.0], [0.0, 11.81, 0.0], [0.0, 0.0, 9.394]], "fractional_positions": {"Ga": "0.0018 0.0014 0.9681; 0.1629 0.2474 0.9677; 0.9986 0.1631 0.2185; 0.1645 0.4104 0.2149; 0.9932 0.0002 0.4724; 0.1567 0.2479 0.4723; 0.9959 0.1672 0.7224; 0.1583 0.4097 0.7232; 0.0049 0.5020 0.9676; 0.1607 0.7561 0.9668; 0.0068 0.6731 0.2193; 0.1615 0.9239 0.2164; 0.9961 0.5012 0.4734; 0.1582 0.7540 0.4724; 0.9971 0.6673 0.7216; 0.1575 0.9222 0.7231; 0.3279 0.0004 0.9680; 0.4991 0.2478 0.9723; 0.3286 0.1697 0.2154; 0.4978 0.4035 0.2185; 0.5045 0.2455 0.4704; 0.3291 0.1638 0.7257; 0.3301 0.4933 0.9684; 0.4998 0.7520 0.9658; 0.4980 0.9268 0.2199; 0.5058 0.7535 0.4753; 0.5049 0.9205 0.7202; 0.8343 0.2539 0.9662; 0.6678 0.1627 0.2245; 0.6739 0.9976 0.4711; 0.8333 0.2482 0.4749; 0.6704 0.1630 0.7172; 0.8391 0.4202 0.7224; 0.6681 0.5011 0.9707; 0.8418 0.7481 0.9700; 0.8412 0.9186 0.2216; 0.6711 0.4992 0.4720; 0.8380 0.7510 0.4716; 0.6776 0.6725 0.7225; 0.8381 0.9154 0.7195", "Yb": "0.3308 0.0028 0.4721; 0.5087 0.4084 0.7258; 0.3287 0.6680 0.2154; 0.3277 0.4888 0.4673; 0.3304 0.6717 0.7226; 0.6698 0.0002 0.9703; 0.8383 0.4140 0.2198; 0.6684 0.6716 0.2201", "N": "0.0004 0.0042 0.2173; 0.1598 0.2465 0.2103; 0.9973 0.1629 0.4775; 0.1420 0.4054 0.4694; 0.9955 0.0041 0.7235; 0.1632 0.2454 0.7298; 0.9947 0.1669 0.9636; 0.1651 0.4134 0.9694; 0.0188 0.5128 0.2163; 0.1556 0.7653 0.2101; 0.0012 0.6640 0.4772; 0.1478 0.9130 0.4707; 0.0019 0.5010 0.7248; 0.1491 0.7619 0.7294; 0.0016 0.6650 0.9637; 0.1652 0.9215 0.9691; 0.3299 0.0049 0.2189; 0.5000 0.2405 0.2187; 0.3291 0.1865 0.4687; 0.5192 0.4071 0.4728; 0.3289 0.9982 0.7212; 0.5000 0.2270 0.7232; 0.3316 0.1662 0.9723; 0.4980 0.4147 0.9699; 0.3330 0.4793 0.2209; 0.4974 0.7706 0.2175; 0.3308 0.6791 0.4705; 0.5158 0.9142 0.4775; 0.3194 0.4887 0.7161; 0.5184 0.7577 0.7236; 0.3319 0.6626 0.9688; 0.4841 0.9135 0.9626; 0.6690 0.9988 0.2217; 0.8340 0.2339 0.2288; 0.6681 0.1622 0.4716; 0.8335 0.4176 0.4733; 0.6747 0.9994 0.7199; 0.8314 0.2538 0.7126; 0.6694 0.1825 0.9703; 0.8388 0.4181 0.9689; 0.6497 0.4907 0.2106; 0.8515 0.7580 0.2299; 0.6688 0.6644 0.4734; 0.8345 0.9161 0.4686; 0.6853 0.5111 0.7318; 0.8379 0.7536 0.7118; 0.6711 0.6710 0.9689; 0.8507 0.9074 0.9727"}}, "run_times": ["one route's r²SCAN+rVV10 relaxations and elastic bands in our DFT code, with starts and steps from PET-MAD (96 atoms): 954 s on 8 vCPUs (Intel Xeon).", "a search for paths with PET-MAD, and its r²SCAN+rVV10 saddles in our DFT code, 2 runs (96 atoms): 1,750 to 4,634 s each on 16 vCPUs (Intel Xeon).", "r²SCAN+rVV10 single points in our DFT code, with a search for lower electronic states and Bader charges (96 atoms): 1,539 s on 8 vCPUs (Intel Xeon).", "the phases, bands and saddle relaxed again in r²SCAN, in our DFT code, with steps from PET-MAD (96 atoms): 1,497 s on 8 vCPUs (Intel Xeon).", "r²SCAN single points in our DFT code, with a search for lower electronic states (96 atoms): 510 s on 8 vCPUs (Intel Xeon).", "the phases, bands and saddle relaxed again in PBEsol, in our DFT code, with steps from PET-MAD (96 atoms): 453 s on 8 vCPUs (AMD EPYC).", "PBEsol single points in our DFT code, with a search for lower electronic states (96 atoms): 192 s on 8 vCPUs (AMD EPYC).", "the phases, bands and saddle relaxed again in LDA, in our DFT code, with steps from PET-MAD (96 atoms): 686 s on 8 vCPUs (Intel Xeon).", "LDA single points in our DFT code, with a search for lower electronic states (96 atoms): 315 s on 8 vCPUs (Intel Xeon).", "HSE06 single points in our DFT code, with a search for lower electronic states (96 atoms): 1,297 s on 16 vCPUs (AMD EPYC).", "r²SCAN+rVV10 single points in our DFT code, with a search for lower electronic states and Berry phases (96 atoms): 700 s on 8 vCPUs (Intel Xeon).", "r²SCAN single points in our DFT code, with a search for lower electronic states and Berry phases (96 atoms): 585 s on 8 vCPUs (Intel Xeon).", "PBEsol single points in our DFT code, with a search for lower electronic states and Berry phases (96 atoms): 266 s on 8 vCPUs (AMD EPYC).", "LDA single points in our DFT code, with a search for lower electronic states and Berry phases (96 atoms): 260 s on 8 vCPUs (AMD EPYC)."]}